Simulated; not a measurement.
{"formula": "Rb2LiTiCl6", "space_group": "C2/m", "property": "magnetic ordering temperature, exchange couplings and magnons", "method": {"name": "r²SCAN+U+rVV10 (U = 1.4 eV on Ti) fit to collinear orders' energies, with a classical Monte Carlo", "program": "The DFT code and UppASD 6.0.2", "known_error": "On oxides and fluorides with a U it was mostly too low, and came within a quarter of the measured ordering temperature for 7 of 9 in our first test but only 1 of 11 in a second, where it gave 0.1 to 2 times the measured one, and it was far too high for a ferromagnetic iodide."}, "notes": ["These values belong to the calculated collinear order, which may well not be the real one, and another order would have others.", "The couplings are from the energies of collinear orders, with the relaxed crystal held. 15 runs were made, in cells of up to 40 atoms. The k-meshes have 12 to 24 points.", "The magnons are from linear spin-wave theory without anisotropy.", "The Curie–Weiss temperature is much rougher than an ordering temperature, and can have the wrong sign where couplings compete.", "A coupling's neighbours are the number of such pairs that an atom of its first site has, on average.", "With the same couplings, quantum spins S would have mean-field and Curie–Weiss temperatures (S + 1)/S times as large as these classical ones.", "With a U the couplings and magnons may still be too strong. Classical spins order too low, which can hide that in the temperature.", "The remaining notes are on the crystal's structure and ground state.", "In our tests on five chlorides and bromides, the gap in r²SCAN with a U was up to 1.5 eV too narrow.", "r²SCAN+U+rVV10 can choose the wrong magnetic order, or give one to a crystal that really has none.", "A U can give moments to a compound with one d electron that really has none, as it does the metal SrVO₃, and VO₂, whose ions really pair.", "With a U, an order of the d orbitals can distort a crystal far more than it really does."], "caution": "The crystal's structure or ground state is in some doubt; see the notes after the results.", "structure": {"cell": {"a": 12.109, "b": 6.962, "c": 5.945, "beta": 90.57}, "sites": [["Rb", "4i", 0.3318, 0, 0.7489], ["Li", "2a", 0, 0, 0], ["Ti", "2c", 0, 0, 0.5], ["Cl", "4i", 0.1629, 0, 0.2601], ["Cl", "8j", 0.0809, 0.2453, 0.7387]], "relaxed_in": "r²SCAN+U+rVV10 (U = 1.4 eV on Ti)", "starting_structure": "a calculated one, made by putting other elements into a structure from the Materials Project or the Crystallography Open Database and relaxing it with the learned potential PET-OMat"}, "values": {"neel_temperature_K": 0.81, "mean_field_temperature_K": 1.2, "curie_weiss_temperature_K": -1.5, "model_keeps_the_order": true, "magnon_bandwidth_meV": 0.72, "fastest_magnon_speed_km_per_s": 0.52, "slowest_magnon_speed_km_per_s": 0.15, "mean_spins_with_what_they_induce_μB": {"Ti": 1.0}, "chief_couplings": [{"pair": "Ti–Ti", "distance_Å": 5.95, "neighbours": 2, "spins": "opposed", "J_meV": -0.07}, {"pair": "Ti–Ti", "distance_Å": 6.96, "neighbours": 2, "spins": "parallel", "J_meV": -0.02}, {"pair": "Ti–Ti", "distance_Å": 6.98, "neighbours": 4, "spins": "opposed", "J_meV": -0.06}, {"pair": "Ti–Ti", "distance_Å": 9.13, "neighbours": 4, "spins": "parallel", "J_meV": 0.0}]}, "ground_state": {"method": "r²SCAN+U+rVV10", "program": "dft", "energy_above_hull_meV_per_atom": 0, "magnetic_order": "antiferromagnetic", "kind_of_order_is_decided_in_this_method": false}, "notes_on_the_results": {"notes": ["They are fitted to E = −Σ J e·e over pairs of unit vectors, so a positive J favours parallel spins. There are 6 couplings, out to 9.2 Å, which take in those of longer bonds. Of the couplings, 2 are too small to tell from none, and taken as none. The fit misses the energies by 0.00 meV per spin, where those energies span 0.35 meV per spin.", "All of one atom's couplings add up to: Ti +0.32 meV. In such a sum each counts as positive where it favours this order. In the model, parallel spins lie 0.35 meV per spin above this order, with the structure held.", "In the model this order is stable against every small turn, so no spiral, canting or other order lies lower.", "The remaining notes are on the crystal's structure and ground state.", "The crystal's relaxation began in space group P-3m1 with 10 atoms in the primitive cell, and didn't keep that symmetry.", "The magnetic order is undecided, since the lowest states are too close to rank with confidence.", "The gap depends on the order: in r²SCAN+U+rVV10 and on the same k-points, another state, with a net moment of 1.0 μB per formula unit, has a gap that is 0.21 eV narrower."]}, "run_times": {"this_property": ["r²SCAN+U+rVV10 single point, 15 runs (spin-polarised): from 15 s (20 atoms, 24 k-points) to 46 s (40 atoms, 12 k-points) on 16 vCPUs (Intel Xeon), summing to 8.5 min.", "UppASD, classical Heisenberg Monte Carlo temperature scan with the model's ground state and spin waves (2 spins and 12 couplings per cell, supercells of some thousands of spins): 24 s on 16 vCPUs (AMD EPYC).", "Together these used 2.4 vCPU-hours."]}}